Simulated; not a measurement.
{"formula": "LiFe(SeO4)Cl", "space_group": "P2_1/m", "property": "magnetic ground state among collinear orders", "method": {"name": "r²SCAN+U (U = 2.5 eV on Fe)", "program": "dft", "known_error": "On oxides and halides with a U in our tests, it told rightly whether a magnet has a net moment or is an antiferromagnet in 158 of 184, missed measured ordered moments by 0.3 μB on average, and gave an order to 10 of 11 that really have none. Its competing phases and elements may have used any of our builds. Put on one zero, their energies agreed within 0.13 meV per atom in nine of ten, but about one magnetic run in fifty ended in another state."}, "notes": ["The moments are spins alone, and a site's is that within a sphere whose radius is about 0.4 of its atom's shortest bond.", "In our tests on oxides, the gap in r²SCAN with a U missed measured ones by 0.5 eV on average, and was about as often too wide as too narrow."], "caution": "Some of these results are doubtful; see the notes after them.", "values": {"magnetic_order": "antiferromagnetic", "kind_of_order_is_decided_in_this_method": true, "net_moment_μB_per_formula_unit": 0.0, "site_moments_μB": {"Fe": [3.39, -3.39]}, "list_of_orders": [{"order": "the ground state's order (spins opposed in half of the Fe–Fe pairs at 4.86 Å, all at 4.99 Å and all at 6.73 Å)", "energy_meV_per_magnetic_atom": -27}, {"order": "spins opposed in none of the Fe–Fe pairs at 4.86 Å, all at 4.99 Å and all at 6.73 Å", "energy_meV_per_magnetic_atom": -25}, {"order": "spins opposed in all of the Fe–Fe pairs at 4.86 Å, all at 4.99 Å and all at 6.73 Å", "energy_meV_per_magnetic_atom": -25}, {"order": "spins opposed in half of the Fe–Fe pairs at 4.86 Å, all at 4.99 Å and none at 6.73 Å", "energy_meV_per_magnetic_atom": -24}, {"order": "parallel spins", "energy_meV_per_magnetic_atom": 0}]}, "structure": {"cell": {"a": 4.991, "b": 6.813, "c": 6.73, "beta": 91.08}, "sites": [["Li", "2a", 0, 0, 0], ["Fe", "2e", 0.3576, 0.25, 0.2635], ["Se", "2e", 0.5027, 0.25, 0.7658], ["Cl", "2e", 0.8421, 0.25, 0.242], ["O", "2e", 0.2774, 0.25, 0.9459], ["O", "2e", 0.3262, 0.25, 0.5592], ["O", "4f", 0.3016, 0.5562, 0.2142]], "relaxed_in": "r²SCAN+U (U = 2.5 eV on Fe)", "starting_structure": "a calculated one from the Open Quantum Materials Database"}, "ground_state": {"method": "r²SCAN+U", "program": "dft", "energy_above_hull_meV_per_atom": 67}, "notes_on_the_results": {"notes": ["By their coarse meshes of k-points, the list's energies can be several meV off.", "Spins are opposed in half of the Fe–Fe pairs at 4.86 Å and in all at 4.99 Å. The spins form (1 1 −1) layers 1.1 to 2.4 Å apart, two up and two down. The pairs that Cl bridges at over 140° are Fe–Cl–Fe at 4.99 Å (173°), all opposed.", "This is the lowest state found from 13 collinear starts. The list's distances and energies, per Fe, are from rougher runs with fewer k-points, on the structure relaxed from parallel spins. With the full k-points, and relaxed only where that promised a gain, this state lies 27 meV per Fe below parallel spins. Relaxing this order promised next to no gain, so its structure is the one to which the parallel start relaxed. The list leaves out further states, from −22 up.", "The electrons with a U may settle in several states, and this is the lowest that a search found in this cell."]}}